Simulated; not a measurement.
{"series": "On fluorides and fluorinated surfaces, a metal atom takes as many OH as its valence", "what_changes": "the surface", "about": "These values are gathered from the members' own records, and the series may have further members that aren't given here. A pair of members is compared in the methods that have both. The methods disagree on it if two put it in opposite orders, each by more than any stated margin, and it's otherwise too close to tell if one is within that margin. Signs are counted likewise. A percentage is null where the mean size is within the margin. Agreement between methods doesn't show that they're right.", "quantities": [{"quantity": "the energy to take up the last ligand from its acid, in eV", "methods_and_checks": ["A model of a step in thermal atomic layer etching. Materials and reagents are varied systematically, so this pair needn't be a known or workable etch. Each value is the energy of its equation's right side less the left, so a large positive one is a very unfavourable step. What isn't in square brackets is a gas. Each gas is the one written molecule, though some would condense or form dimers, as those of Al and Ga do strongly. Plane-wave PAW DFT, with no zero-point terms. Learned potentials proposed the structures, r²SCAN+rVV10 converged them, and any other method is a single point on those. RPBE has no dispersion term, so can put a state that dispersion binds, as it does a large adsorbed molecule, far too high. This sort missed our check against the temperatures at which chlorosilanes and TiCl₄ begin to etch fluoride powders, which tests only an order. Over 17 cases, the energy of an atom's whole removal from one flat face in r²SCAN+rVV10 put 28 of 38 like pairs (74%) in the measured order, where the mark was 75% and chance gives 50%. Those cases rest on seven slabs, and no other ligand or sort of surface was tested. With two or more ligands on the atom, one search alone can miss a far lower form. "], "members": [{"member": "GaF₃(01-12) at its fivefold site", "note": "[Ga with 2 OH] + H₂O → [Ga with 3 OH] + HF. With 3 OH, 1 OH lies under the surface, and no way there was calculated. So that state's energy isn't that of binding on top.", "r²SCAN+rVV10": 0.09, "HSE06-D3(BJ)": 0.06, "rev-vdW-DF2": 0.05, "RPBE": 0.28, "ωB97M-V": 0.05}, {"member": "HfF₄(100)", "note": "[Hf with 3 OH] + H₂O → [Hf with 4 OH] + HF. With 4 OH, 1 OH lies under the surface, and no way there was calculated. So that state's energy isn't that of binding on top.", "r²SCAN+rVV10": 0.41, "HSE06-D3(BJ)": 0.38, "rev-vdW-DF2": 0.38, "RPBE": 0.55, "ωB97M-V": 0.39}, {"member": "InF₃(01-12)", "note": "[In with 2 OH] + H₂O → [In with 3 OH] + HF. With 2 OH, 1 OH lies under the surface, and no way there was calculated. So that state's energy isn't that of binding on top. With 3 OH, 1 OH lies under the surface, and no way there was calculated. So that state's energy isn't that of binding on top.", "r²SCAN+rVV10": 0.12, "HSE06-D3(BJ)": 0.06, "rev-vdW-DF2": 0.05, "RPBE": 0.17, "ωB97M-V": 0.1}, {"member": "LaF₃(0001)", "note": "[La with 2 OH] + H₂O → [La with 3 OH] + HF.", "r²SCAN+rVV10": 0.74, "HSE06-D3(BJ)": 0.68, "rev-vdW-DF2": 0.7, "RPBE": 0.79, "ωB97M-V": 0.71}, {"member": "LiF(100)", "note": "[surface] + H₂O → [Li with 1 OH] + HF.", "r²SCAN+rVV10": 1.01, "HSE06-D3(BJ)": 0.93, "rev-vdW-DF2": 0.99, "RPBE": 1.07, "ωB97M-V": 0.97}, {"member": "MgF₂(110)", "note": "[Mg with 1 OH] + H₂O → [Mg with 2 OH] + HF.", "r²SCAN+rVV10": 0.61, "rev-vdW-DF2": 0.59, "RPBE": 0.69, "ωB97M-V": 0.57}, {"member": "ScF₃(100) at its fivefold site", "note": "[Sc with 2 OH] + H₂O → [Sc with 3 OH] + HF. With 2 OH, 1 OH lies under the surface, and no way there was calculated. So that state's energy isn't that of binding on top. With 3 OH, 1 OH lies under the surface, and no way there was calculated. So that state's energy isn't that of binding on top. Its own record lists a doubt.", "r²SCAN+rVV10": 0.6, "HSE06-D3(BJ)": 0.58, "rev-vdW-DF2": 0.58, "RPBE": 0.67, "ωB97M-V": 0.6}, {"member": "SnF₄(001)", "note": "[Sn with 3 OH] + H₂O → [Sn with 4 OH] + HF. With 3 OH, 1 OH lies under the surface, and no way there was calculated. So that state's energy isn't that of binding on top. On the surface SnH₄O₄F₂ is held as an anion, with a Bader charge of -1.2. With 4 OH, 2 OH lie under the surface, and no way there was calculated. So that state's energy isn't that of binding on top. Its own record lists a doubt.", "r²SCAN+rVV10": 0.03, "HSE06-D3(BJ)": -0.08, "rev-vdW-DF2": -0.12, "RPBE": -0.14, "ωB97M-V": 0.01}, {"member": "ZnF₂(110)", "note": "[Zn with 1 OH] + H₂O → [Zn with 2 OH] + HF.", "r²SCAN+rVV10": 0.14, "HSE06-D3(BJ)": 0.1, "rev-vdW-DF2": 0.1, "RPBE": 0.22, "ωB97M-V": 0.15}, {"member": "fluorinated bixbyite In₂O₃(111), with 3.4 F per nm²", "note": "[In with 2 OH] + H₂O → [In with 3 OH] + HF.", "r²SCAN+rVV10": 0.26, "HSE06-D3(BJ)": 0.21, "rev-vdW-DF2": 0.23, "RPBE": 0.34, "ωB97M-V": 0.23}, {"member": "fluorinated monoclinic HfO₂(-111), with 18.3 F per nm²", "note": "[Hf with 3 OH] + H₂O → [Hf with 4 OH] + HF. It starts from a rebuilt surface, 1.19 eV below the prepared one in r²SCAN+rVV10, in which the Hf atom has already come out onto the surface, 6.3 Å from its site, and has 6 F as neighbours. An O and an F have also traded sites 8 Å from that atom, which gives 0.2 eV of that gain. With 3 OH, 1 of the surface's own O has changed site. That state's energy includes this, on which the methods can differ much. With 3 OH, the Hf atom has sunk back towards the slab, which undoes part of the rebuilding. On the surface HfH₄O₄F₂ is held as an anion, with a Bader charge of -1.3. With 4 OH, 1 OH lies under the surface, and no way there was calculated. So that state's energy isn't that of binding on top. With 4 OH, 1 of the surface's own O has changed site. That state's energy includes this, on which the methods can differ much. With 4 OH, the Hf atom has sunk back towards the slab, which undoes part of the rebuilding. By a learned potential, the surface with 4 OH on its Hf atom and 4 F fewer is metastable by about 0.6 eV. The whole face can rebuild to a lower form. Its own record lists a doubt.", "r²SCAN+rVV10": 0.43, "HSE06-D3(BJ)": 0.06, "rev-vdW-DF2": 0.1, "ωB97M-V": 0.39}, {"member": "fluorinated monoclinic ZrO₂(-111), with 18.0 F per nm²", "note": "[Zr with 3 OH] + H₂O → [Zr with 4 OH] + HF. It starts from a rebuilt surface, 0.85 eV below the prepared one in r²SCAN+rVV10, in which the Zr atom has already come out onto the surface, 6.4 Å from its site, and has 6 F as neighbours. An O and an F have also traded sites 8 Å from that atom, which gives 0.2 eV of that gain. With 3 OH, 1 of the surface's own O has changed site. That state's energy includes this, on which the methods can differ much. With 3 OH, the Zr atom has sunk back towards the slab, which undoes part of the rebuilding. On the surface ZrH₄O₄F₂ is held as an anion, with a Bader charge of -1.2. With 4 OH, 1 OH lies under the surface, and no way there was calculated. So that state's energy isn't that of binding on top. With 4 OH, 1 of the surface's own O has changed site. That state's energy includes this, on which the methods can differ much. With 4 OH, the Zr atom has sunk back towards the slab, which undoes part of the rebuilding. By DFT, the surface with 4 OH on its Zr atom and 4 F fewer is metastable by about 0.2 eV. The whole face can rebuild to a lower form. Its own record lists a doubt.", "r²SCAN+rVV10": 0.66, "HSE06-D3(BJ)": 0.27, "rev-vdW-DF2": 0.29, "ωB97M-V": 0.58}, {"member": "fluorinated wurtzite ZnO(10-10), with 11.9 F per nm²", "note": "[Zn with 1 OH] + H₂O → [Zn with 2 OH] + HF. The whole face can rebuild to a lower form.", "r²SCAN+rVV10": 0.1, "HSE06-D3(BJ)": 0.06, "rev-vdW-DF2": 0.07, "RPBE": 0.23, "ωB97M-V": 0.08}, {"member": "fluorinated α-Al₂O₃(0001), with 10.2 F per nm²", "note": "[Al with 2 OH] + H₂O → [Al with 3 OH] + HF. It starts from a rebuilt surface, 0.97 eV below the prepared one in r²SCAN+rVV10, in which the Al atom has moved 5.5 Å and has 3 F and 3 O as neighbours. By a learned potential, the surface with 3 OH on its Al atom and 3 F fewer is metastable by about 0.2 eV. Its own record lists a doubt.", "r²SCAN+rVV10": 0.22, "HSE06-D3(BJ)": 0.16, "rev-vdW-DF2": 0.19, "RPBE": 0.28, "ωB97M-V": 0.18}, {"member": "fluorinated α-Al₂O₃(0001), with 15.3 F per nm²", "note": "[Al with 2 OH] + H₂O → [Al with 3 OH] + HF. Its own record lists a doubt.", "r²SCAN+rVV10": 0.34, "HSE06-D3(BJ)": 0.26, "rev-vdW-DF2": 0.31, "RPBE": 0.46, "ωB97M-V": 0.29}, {"member": "fluorinated β-Ga₂O₃(010), with 11.6 F per nm²", "note": "[Ga with 2 OH] + H₂O → [Ga with 3 OH] + HF. The whole face can rebuild to a lower form.", "r²SCAN+rVV10": 0.15, "HSE06-D3(BJ)": 0.1, "rev-vdW-DF2": 0.11, "RPBE": 0.26, "ωB97M-V": 0.12}, {"member": "α-AlF₃(01-12) at its fivefold site", "note": "[Al with 2 OH] + H₂O → [Al with 3 OH] + HF.", "r²SCAN+rVV10": 0.46, "HSE06-D3(BJ)": 0.42, "rev-vdW-DF2": 0.43, "RPBE": 0.58, "ωB97M-V": 0.43}, {"member": "α-AlF₃(01-12) at its sixfold site", "note": "[Al with 2 OH] + H₂O → [Al with 3 OH] + HF. With 3 OH, 1 of the surface's own F has gone to a new site, and that state's energy includes this, on which the methods can differ much.", "r²SCAN+rVV10": 0.15, "HSE06-D3(BJ)": 0.18, "rev-vdW-DF2": 0.13, "RPBE": 0.37, "ωB97M-V": 0.16}, {"member": "α-AlF₃(01-12) with one added AlF₃ unit", "note": "[Al with 2 OH] + H₂O → [Al with 3 OH] + HF. With 2 OH, the Al atom has moved 3.5 Å from its site. On the surface AlH₃O₃F is held as an anion, with a Bader charge of -0.8. Its own record lists a doubt.", "r²SCAN+rVV10": 0.17, "HSE06-D3(BJ)": 0.1, "rev-vdW-DF2": 0.07, "RPBE": 0.16, "ωB97M-V": 0.17}, {"member": "β-ZrF₄(100)", "note": "No reliable value was found."}, {"member": "β-ZrF₄(100) with one added ZrF₄ unit", "note": "[Zr with 3 OH] + H₂O → [Zr with 4 OH] + HF. It starts from a rebuilt surface, 0.06 eV below the prepared one in r²SCAN+rVV10, in which the Zr atom has 6 F as neighbours. HSE06-D3(BJ), rev-vdW-DF2 and above all RPBE put the prepared surface below the rebuilt one, which shifts their values wherever only one side is rebuilt. With 3 OH, 1 of the surface's own F has gone to a new site, and that state's energy includes this, on which the methods can differ much. With 4 OH, 1 of the surface's own F has gone to a new site, and that state's energy includes this, on which the methods can differ much.", "r²SCAN+rVV10": 0.34, "HSE06-D3(BJ)": 0.31, "rev-vdW-DF2": 0.33, "RPBE": 0.48, "ωB97M-V": 0.32}]}, {"quantity": "the energy for the atom to leave with its ligands, in eV", "methods_and_checks": ["A model of a step in thermal atomic layer etching. Materials and reagents are varied systematically, so this pair needn't be a known or workable etch. Each value is the energy of its equation's right side less the left, so a large positive one is a very unfavourable step. What isn't in square brackets is a gas. Each gas is the one written molecule, though some would condense or form dimers, as those of Al and Ga do strongly. Plane-wave PAW DFT, with no zero-point terms. Learned potentials proposed the structures, r²SCAN+rVV10 converged them, and any other method is a single point on those. RPBE has no dispersion term, so can put a state that dispersion binds, as it does a large adsorbed molecule, far too high. This sort missed our check against the temperatures at which chlorosilanes and TiCl₄ begin to etch fluoride powders, which tests only an order. Over 17 cases, the energy of an atom's whole removal from one flat face in r²SCAN+rVV10 put 28 of 38 like pairs (74%) in the measured order, where the mark was 75% and chance gives 50%. Those cases rest on seven slabs, and no other ligand or sort of surface was tested. With two or more ligands on the atom, one search alone can miss a far lower form. "], "members": [{"member": "GaF₃(01-12) at its fivefold site", "note": "[Ga with 3 OH] → [vacancy] + Ga(OH)₃. With 3 OH, 1 OH lies under the surface, and no way there was calculated. So that state's energy isn't that of binding on top. In r²SCAN+rVV10 the vacancy can heal by 1.1 eV.", "r²SCAN+rVV10": 5.65, "HSE06-D3(BJ)": 5.18, "rev-vdW-DF2": 4.69, "RPBE": 2.82, "ωB97M-V": 5.51}, {"member": "HfF₄(100)", "note": "[Hf with 4 OH] → [vacancy] + Hf(OH)₄. With 4 OH, 1 OH lies under the surface, and no way there was calculated. So that state's energy isn't that of binding on top.", "r²SCAN+rVV10": 4.67, "HSE06-D3(BJ)": 4.26, "rev-vdW-DF2": 3.75, "RPBE": 1.58, "ωB97M-V": 4.7}, {"member": "InF₃(01-12)", "note": "[In with 3 OH] → [vacancy] + In(OH)₃. With 3 OH, 1 OH lies under the surface, and no way there was calculated. So that state's energy isn't that of binding on top.", "r²SCAN+rVV10": 5.38, "HSE06-D3(BJ)": 4.96, "rev-vdW-DF2": 4.41, "RPBE": 2.66, "ωB97M-V": 5.23}, {"member": "LaF₃(0001)", "note": "[La with 3 OH] → [vacancy] + La(OH)₃.", "r²SCAN+rVV10": 6.53, "HSE06-D3(BJ)": 6.14, "rev-vdW-DF2": 5.58, "RPBE": 3.14, "ωB97M-V": 6.73}, {"member": "LiF(100)", "note": "[Li with 1 OH] → [vacancy] + Li(OH).", "r²SCAN+rVV10": 3.94, "HSE06-D3(BJ)": 4.06, "rev-vdW-DF2": 3.54, "RPBE": 2.95, "ωB97M-V": 3.85}, {"member": "MgF₂(110)", "note": "[Mg with 2 OH] → [vacancy] + Mg(OH)₂. In r²SCAN+rVV10 the vacancy can heal by 1.0 eV.", "r²SCAN+rVV10": 6.37, "HSE06-D3(BJ)": 6.19, "rev-vdW-DF2": 5.64, "RPBE": 4.44, "ωB97M-V": 6.16}, {"member": "ScF₃(100) at its fivefold site", "note": "[Sc with 3 OH] → [vacancy] + Sc(OH)₃. With 3 OH, 1 OH lies under the surface, and no way there was calculated. So that state's energy isn't that of binding on top. In r²SCAN+rVV10 the vacancy can heal by 0.5 eV. Its own record lists a doubt.", "r²SCAN+rVV10": 5.39, "HSE06-D3(BJ)": 5.74, "rev-vdW-DF2": 5.09, "RPBE": 4.57, "ωB97M-V": 5.39}, {"member": "SnF₄(001)", "note": "[Sn with 4 OH] → [vacancy] + Sn(OH)₄. On the surface SnH₄O₄F₂ is held as an anion, with a Bader charge of -1.2. With 4 OH, 2 OH lie under the surface, and no way there was calculated. So that state's energy isn't that of binding on top. Its own record lists a doubt.", "r²SCAN+rVV10": 5.77, "HSE06-D3(BJ)": 5.42, "rev-vdW-DF2": 4.75, "RPBE": 2.85, "ωB97M-V": 5.52}, {"member": "ZnF₂(110)", "note": "[Zn with 2 OH] → [vacancy] + Zn(OH)₂. In r²SCAN+rVV10 the vacancy can heal by 0.7 eV.", "r²SCAN+rVV10": 4.46, "HSE06-D3(BJ)": 4.07, "rev-vdW-DF2": 3.58, "RPBE": 2.13, "ωB97M-V": 4.31}, {"member": "fluorinated bixbyite In₂O₃(111), with 3.4 F per nm²", "note": "[In with 3 OH] → [vacancy] + In(OH)₃.", "r²SCAN+rVV10": 6.93, "HSE06-D3(BJ)": 6.51, "rev-vdW-DF2": 5.82, "RPBE": 3.95, "ωB97M-V": 7.0}, {"member": "fluorinated monoclinic HfO₂(-111), with 18.3 F per nm²", "note": "[Hf with 4 OH] → [vacancy] + Hf(OH)₄. It starts from a rebuilt surface, 1.19 eV below the prepared one in r²SCAN+rVV10, in which the Hf atom has already come out onto the surface, 6.3 Å from its site, and has 6 F as neighbours. An O and an F have also traded sites 8 Å from that atom, which gives 0.2 eV of that gain. On the surface HfH₄O₄F₂ is held as an anion, with a Bader charge of -1.3. With 4 OH, 1 OH lies under the surface, and no way there was calculated. So that state's energy isn't that of binding on top. With 4 OH, 1 of the surface's own O has changed site. That state's energy includes this, on which the methods can differ much. With 4 OH, the Hf atom has sunk back towards the slab, which undoes part of the rebuilding. By a learned potential, the surface with 4 OH on its Hf atom and 4 F fewer is metastable by about 0.6 eV. The whole face can rebuild to a lower form. Its own record lists a doubt.", "r²SCAN+rVV10": 4.17, "HSE06-D3(BJ)": 4.0, "rev-vdW-DF2": 3.31, "RPBE": 0.75, "ωB97M-V": 4.22}, {"member": "fluorinated monoclinic ZrO₂(-111), with 18.0 F per nm²", "note": "[Zr with 4 OH] → [vacancy] + Zr(OH)₄. It starts from a rebuilt surface, 0.85 eV below the prepared one in r²SCAN+rVV10, in which the Zr atom has already come out onto the surface, 6.4 Å from its site, and has 6 F as neighbours. An O and an F have also traded sites 8 Å from that atom, which gives 0.2 eV of that gain. On the surface ZrH₄O₄F₂ is held as an anion, with a Bader charge of -1.2. With 4 OH, 1 OH lies under the surface, and no way there was calculated. So that state's energy isn't that of binding on top. With 4 OH, 1 of the surface's own O has changed site. That state's energy includes this, on which the methods can differ much. With 4 OH, the Zr atom has sunk back towards the slab, which undoes part of the rebuilding. By DFT, the surface with 4 OH on its Zr atom and 4 F fewer is metastable by about 0.2 eV. The whole face can rebuild to a lower form. Its own record lists a doubt.", "r²SCAN+rVV10": 4.01, "HSE06-D3(BJ)": 4.01, "rev-vdW-DF2": 3.29, "RPBE": 0.8, "ωB97M-V": 4.1}, {"member": "fluorinated wurtzite ZnO(10-10), with 11.9 F per nm²", "note": "[Zn with 2 OH] → [vacancy] + Zn(OH)₂. Around the vacancy, 1 of the surface's own O has changed site. That state's energy includes this, on which the methods can differ much. The whole face can rebuild to a lower form.", "r²SCAN+rVV10": 3.27, "HSE06-D3(BJ)": 3.16, "rev-vdW-DF2": 2.74, "RPBE": 1.72, "ωB97M-V": 3.25}, {"member": "fluorinated α-Al₂O₃(0001), with 10.2 F per nm²", "note": "[Al with 3 OH] → [vacancy] + Al(OH)₃. It starts from a rebuilt surface, 0.97 eV below the prepared one in r²SCAN+rVV10, in which the Al atom has moved 5.5 Å and has 3 F and 3 O as neighbours. By a learned potential, the surface with 3 OH on its Al atom and 3 F fewer is metastable by about 0.2 eV. Its own record lists a doubt.", "r²SCAN+rVV10": 5.81, "HSE06-D3(BJ)": 5.75, "rev-vdW-DF2": 5.25, "RPBE": 4.0, "ωB97M-V": 5.7}, {"member": "fluorinated α-Al₂O₃(0001), with 15.3 F per nm²", "note": "[Al with 3 OH] → [vacancy] + Al(OH)₃. Its own record lists a doubt.", "r²SCAN+rVV10": 5.35, "HSE06-D3(BJ)": 5.26, "rev-vdW-DF2": 4.55, "RPBE": 2.62, "ωB97M-V": 5.26}, {"member": "fluorinated β-Ga₂O₃(010), with 11.6 F per nm²", "note": "[Ga with 3 OH] → [vacancy] + Ga(OH)₃. In r²SCAN+rVV10 the vacancy can heal by 1.2 eV. The whole face can rebuild to a lower form.", "r²SCAN+rVV10": 5.62, "HSE06-D3(BJ)": 5.1, "rev-vdW-DF2": 4.69, "RPBE": 2.68, "ωB97M-V": 5.59}, {"member": "α-AlF₃(01-12) at its fivefold site", "note": "[Al with 3 OH] → [vacancy] + Al(OH)₃. In r²SCAN+rVV10 the vacancy can heal by 0.7 eV.", "r²SCAN+rVV10": 6.38, "HSE06-D3(BJ)": 5.95, "rev-vdW-DF2": 5.5, "RPBE": 3.63, "ωB97M-V": 6.19}, {"member": "α-AlF₃(01-12) at its sixfold site", "note": "[Al with 3 OH] → [vacancy] + Al(OH)₃. With 3 OH, 1 of the surface's own F has gone to a new site, and that state's energy includes this, on which the methods can differ much. In r²SCAN+rVV10 the vacancy can heal by 0.8 eV.", "r²SCAN+rVV10": 6.83, "HSE06-D3(BJ)": 6.35, "rev-vdW-DF2": 5.94, "RPBE": 4.02, "ωB97M-V": 6.61}, {"member": "α-AlF₃(01-12) with one added AlF₃ unit", "note": "[Al with 3 OH] → [vacancy] + Al(OH)₃. On the surface AlH₃O₃F is held as an anion, with a Bader charge of -0.8. Its own record lists a doubt.", "r²SCAN+rVV10": 4.65, "HSE06-D3(BJ)": 4.4, "rev-vdW-DF2": 4.1, "RPBE": 2.79, "ωB97M-V": 4.49}, {"member": "β-ZrF₄(100)", "note": "[Zr with 4 OH] → [vacancy] + Zr(OH)₄. With 4 OH, 1 OH lies under the surface, and no way there was calculated. So that state's energy isn't that of binding on top.", "r²SCAN+rVV10": 4.37, "HSE06-D3(BJ)": 4.0, "rev-vdW-DF2": 3.5, "RPBE": 1.29, "ωB97M-V": 4.36}, {"member": "β-ZrF₄(100) with one added ZrF₄ unit", "note": "[Zr with 4 OH] → [vacancy] + Zr(OH)₄. It starts from a rebuilt surface, 0.06 eV below the prepared one in r²SCAN+rVV10, in which the Zr atom has 6 F as neighbours. HSE06-D3(BJ), rev-vdW-DF2 and above all RPBE put the prepared surface below the rebuilt one, which shifts their values wherever only one side is rebuilt. With 4 OH, 1 of the surface's own F has gone to a new site, and that state's energy includes this, on which the methods can differ much.", "r²SCAN+rVV10": 3.42, "HSE06-D3(BJ)": 2.84, "rev-vdW-DF2": 2.51, "RPBE": 0.02, "ωB97M-V": 3.39}], "agreement": {"margin": 0.03, "all methods but RPBE": {"on_each_member's_sign": {"agree": 21, "disagree": 0}, "on_each_pair's_order": {"agree": 185, "disagree": 16, "too_close_to_tell": 9}}, "all methods": {"on_each_member's_sign": {"agree": 20, "disagree": 0, "too_close_to_tell": 1}, "on_each_pair's_order": {"agree": 156, "disagree": 46, "too_close_to_tell": 8}}, "HSE06-D3(BJ) against r²SCAN+rVV10": {"on_each_member's_sign": {"agree": 21, "disagree": 0}, "on_each_pair's_order": {"agree": 190, "disagree": 10, "too_close_to_tell": 10}, "mean_difference": -0.268, "mean_absolute_difference_as_percent_of_the_mean_size": 6.0, "mean_absolute_difference_in_changes_between_members_as_percent_of_their_mean_size": 20.2}, "rev-vdW-DF2 against r²SCAN+rVV10": {"on_each_member's_sign": {"agree": 21, "disagree": 0}, "on_each_pair's_order": {"agree": 195, "disagree": 9, "too_close_to_tell": 6}, "mean_difference": -0.797, "mean_absolute_difference_as_percent_of_the_mean_size": 15.4, "mean_absolute_difference_in_changes_between_members_as_percent_of_their_mean_size": 18.2}, "ωB97M-V against r²SCAN+rVV10": {"on_each_member's_sign": {"agree": 21, "disagree": 0}, "on_each_pair's_order": {"agree": 201, "disagree": 3, "too_close_to_tell": 6}, "mean_difference": -0.0671, "mean_absolute_difference_as_percent_of_the_mean_size": 2.1, "mean_absolute_difference_in_changes_between_members_as_percent_of_their_mean_size": 10.5}, "RPBE against r²SCAN+rVV10": {"on_each_member's_sign": {"agree": 20, "disagree": 0, "too_close_to_tell": 1}, "on_each_pair's_order": {"agree": 163, "disagree": 38, "too_close_to_tell": 9}, "mean_difference": -2.55, "mean_absolute_difference_as_percent_of_the_mean_size": 49.2, "mean_absolute_difference_in_changes_between_members_as_percent_of_their_mean_size": 65.9}}}, {"quantity": "the energy of the whole removal from this site, in eV", "methods_and_checks": ["A model of a step in thermal atomic layer etching. Materials and reagents are varied systematically, so this pair needn't be a known or workable etch. Each value is the energy of its equation's right side less the left, so a large positive one is a very unfavourable step. What isn't in square brackets is a gas. Each gas is the one written molecule, though some would condense or form dimers, as those of Al and Ga do strongly. Plane-wave PAW DFT, with no zero-point terms. Learned potentials proposed the structures, r²SCAN+rVV10 converged them, and any other method is a single point on those. RPBE has no dispersion term, so can put a state that dispersion binds, as it does a large adsorbed molecule, far too high. This sort missed our check against the temperatures at which chlorosilanes and TiCl₄ begin to etch fluoride powders, which tests only an order. Over 17 cases, the energy of an atom's whole removal from one flat face in r²SCAN+rVV10 put 28 of 38 like pairs (74%) in the measured order, where the mark was 75% and chance gives 50%. Those cases rest on seven slabs, and no other ligand or sort of surface was tested. With two or more ligands on the atom, one search alone can miss a far lower form. "], "members": [{"member": "GaF₃(01-12) at its fivefold site", "note": "[surface] + 3 H₂O → [vacancy] + Ga(OH)₃ + 3 HF. In r²SCAN+rVV10 the vacancy can heal by 1.1 eV.", "r²SCAN+rVV10": 5.44, "HSE06-D3(BJ)": 4.84, "rev-vdW-DF2": 4.35, "RPBE": 3.0, "ωB97M-V": 5.19}, {"member": "HfF₄(100)", "note": "[surface] + 4 H₂O → [vacancy] + Hf(OH)₄ + 4 HF.", "r²SCAN+rVV10": 5.91, "HSE06-D3(BJ)": 5.35, "rev-vdW-DF2": 4.88, "RPBE": 3.19, "ωB97M-V": 5.8}, {"member": "InF₃(01-12)", "note": "[surface] + 3 H₂O → [vacancy] + In(OH)₃ + 3 HF.", "r²SCAN+rVV10": 5.75, "HSE06-D3(BJ)": 5.21, "rev-vdW-DF2": 4.63, "RPBE": 3.39, "ωB97M-V": 5.52}, {"member": "LaF₃(0001)", "note": "[surface] + 3 H₂O → [vacancy] + La(OH)₃ + 3 HF.", "r²SCAN+rVV10": 8.51, "HSE06-D3(BJ)": 7.97, "rev-vdW-DF2": 7.44, "RPBE": 5.27, "ωB97M-V": 8.58}, {"member": "LiF(100)", "note": "[surface] + H₂O → [vacancy] + Li(OH) + HF.", "r²SCAN+rVV10": 4.95, "HSE06-D3(BJ)": 4.98, "rev-vdW-DF2": 4.54, "RPBE": 4.01, "ωB97M-V": 4.82}, {"member": "MgF₂(110)", "note": "[surface] + 2 H₂O → [vacancy] + Mg(OH)₂ + 2 HF. In r²SCAN+rVV10 the vacancy can heal by 1.0 eV.", "r²SCAN+rVV10": 7.56, "HSE06-D3(BJ)": 7.28, "rev-vdW-DF2": 6.78, "RPBE": 5.78, "ωB97M-V": 7.27}, {"member": "ScF₃(100) at its fivefold site", "note": "[surface] + 3 H₂O → [vacancy] + Sc(OH)₃ + 3 HF. In r²SCAN+rVV10 the vacancy can heal by 0.5 eV. Its own record lists a doubt.", "r²SCAN+rVV10": 6.95, "HSE06-D3(BJ)": 7.34, "rev-vdW-DF2": 6.63, "RPBE": 6.55, "ωB97M-V": 6.87}, {"member": "SnF₄(001)", "note": "[surface] + 4 H₂O → [vacancy] + Sn(OH)₄ + 4 HF. Its own record lists a doubt.", "r²SCAN+rVV10": 5.71, "HSE06-D3(BJ)": 5.04, "rev-vdW-DF2": 4.31, "RPBE": 2.65, "ωB97M-V": 5.34}, {"member": "ZnF₂(110)", "note": "[surface] + 2 H₂O → [vacancy] + Zn(OH)₂ + 2 HF. In r²SCAN+rVV10 the vacancy can heal by 0.7 eV.", "r²SCAN+rVV10": 4.65, "HSE06-D3(BJ)": 4.19, "rev-vdW-DF2": 3.66, "RPBE": 2.45, "ωB97M-V": 4.49}, {"member": "fluorinated bixbyite In₂O₃(111), with 3.4 F per nm²", "note": "[surface] + 3 H₂O → [vacancy] + In(OH)₃ + 3 HF.", "r²SCAN+rVV10": 7.54, "HSE06-D3(BJ)": 6.97, "rev-vdW-DF2": 6.32, "RPBE": 4.77, "ωB97M-V": 7.53}, {"member": "fluorinated monoclinic HfO₂(-111), with 18.3 F per nm²", "note": "[surface] + 4 H₂O → [vacancy] + Hf(OH)₄ + 4 HF. It starts from a rebuilt surface, 1.19 eV below the prepared one in r²SCAN+rVV10, in which the Hf atom has already come out onto the surface, 6.3 Å from its site, and has 6 F as neighbours. An O and an F have also traded sites 8 Å from that atom, which gives 0.2 eV of that gain. The whole face can rebuild to a lower form. Its own record lists a doubt.", "r²SCAN+rVV10": 5.04, "HSE06-D3(BJ)": 4.71, "rev-vdW-DF2": 4.38, "RPBE": 3.41, "ωB97M-V": 4.98}, {"member": "fluorinated monoclinic ZrO₂(-111), with 18.0 F per nm²", "note": "[surface] + 4 H₂O → [vacancy] + Zr(OH)₄ + 4 HF. It starts from a rebuilt surface, 0.85 eV below the prepared one in r²SCAN+rVV10, in which the Zr atom has already come out onto the surface, 6.4 Å from its site, and has 6 F as neighbours. An O and an F have also traded sites 8 Å from that atom, which gives 0.2 eV of that gain. The whole face can rebuild to a lower form. Its own record lists a doubt.", "r²SCAN+rVV10": 5.04, "HSE06-D3(BJ)": 4.69, "rev-vdW-DF2": 4.4, "RPBE": 3.39, "ωB97M-V": 4.94}, {"member": "fluorinated wurtzite ZnO(10-10), with 11.9 F per nm²", "note": "[surface] + 2 H₂O → [vacancy] + Zn(OH)₂ + 2 HF. Around the vacancy, 1 of the surface's own O has changed site. That state's energy includes this, on which the methods can differ much. The whole face can rebuild to a lower form.", "r²SCAN+rVV10": 3.38, "HSE06-D3(BJ)": 3.2, "rev-vdW-DF2": 2.78, "RPBE": 2.03, "ωB97M-V": 3.31}, {"member": "fluorinated α-Al₂O₃(0001), with 10.2 F per nm²", "note": "[surface] + 3 H₂O → [vacancy] + Al(OH)₃ + 3 HF. It starts from a rebuilt surface, 0.97 eV below the prepared one in r²SCAN+rVV10, in which the Al atom has moved 5.5 Å and has 3 F and 3 O as neighbours. Its own record lists a doubt.", "r²SCAN+rVV10": 5.91, "HSE06-D3(BJ)": 5.67, "rev-vdW-DF2": 5.3, "RPBE": 4.33, "ωB97M-V": 5.7}, {"member": "fluorinated α-Al₂O₃(0001), with 15.3 F per nm²", "note": "[surface] + 3 H₂O → [vacancy] + Al(OH)₃ + 3 HF. Its own record lists a doubt.", "r²SCAN+rVV10": 6.31, "HSE06-D3(BJ)": 5.98, "rev-vdW-DF2": 5.41, "RPBE": 3.92, "ωB97M-V": 6.07}, {"member": "fluorinated β-Ga₂O₃(010), with 11.6 F per nm²", "note": "[surface] + 3 H₂O → [vacancy] + Ga(OH)₃ + 3 HF. In r²SCAN+rVV10 the vacancy can heal by 1.2 eV. The whole face can rebuild to a lower form.", "r²SCAN+rVV10": 5.65, "HSE06-D3(BJ)": 4.96, "rev-vdW-DF2": 4.6, "RPBE": 2.93, "ωB97M-V": 5.55}, {"member": "α-AlF₃(01-12) at its fivefold site", "note": "[surface] + 3 H₂O → [vacancy] + Al(OH)₃ + 3 HF. In r²SCAN+rVV10 the vacancy can heal by 0.7 eV.", "r²SCAN+rVV10": 7.14, "HSE06-D3(BJ)": 6.61, "rev-vdW-DF2": 6.17, "RPBE": 4.71, "ωB97M-V": 6.86}, {"member": "α-AlF₃(01-12) at its sixfold site", "note": "[surface] + 3 H₂O → [vacancy] + Al(OH)₃ + 3 HF. In r²SCAN+rVV10 the vacancy can heal by 0.8 eV.", "r²SCAN+rVV10": 7.21, "HSE06-D3(BJ)": 6.68, "rev-vdW-DF2": 6.22, "RPBE": 4.79, "ωB97M-V": 6.92}, {"member": "α-AlF₃(01-12) with one added AlF₃ unit", "note": "[surface] + 3 H₂O → [vacancy] + Al(OH)₃ + 3 HF. Its own record lists a doubt.", "r²SCAN+rVV10": 4.96, "HSE06-D3(BJ)": 4.57, "rev-vdW-DF2": 4.26, "RPBE": 3.29, "ωB97M-V": 4.72}, {"member": "β-ZrF₄(100)", "note": "[surface] + 4 H₂O → [vacancy] + Zr(OH)₄ + 4 HF.", "r²SCAN+rVV10": 5.84, "HSE06-D3(BJ)": 5.33, "rev-vdW-DF2": 4.87, "RPBE": 3.15, "ωB97M-V": 5.72}, {"member": "β-ZrF₄(100) with one added ZrF₄ unit", "note": "[surface] + 4 H₂O → [vacancy] + Zr(OH)₄ + 4 HF. It starts from a rebuilt surface, 0.06 eV below the prepared one in r²SCAN+rVV10, in which the Zr atom has 6 F as neighbours. HSE06-D3(BJ), rev-vdW-DF2 and above all RPBE put the prepared surface below the rebuilt one, which shifts their values wherever only one side is rebuilt.", "r²SCAN+rVV10": 4.49, "HSE06-D3(BJ)": 3.77, "rev-vdW-DF2": 3.51, "ωB97M-V": 4.35}]}, {"quantity": "the energy of the whole removal from the bulk crystal, in eV", "methods_and_checks": ["A model of a step in thermal atomic layer etching. Materials and reagents are varied systematically, so this pair needn't be a known or workable etch. Each value is the energy of its equation's right side less the left, so a large positive one is a very unfavourable step. What isn't in square brackets is a gas. Each gas is the one written molecule, though some would condense or form dimers, as those of Al and Ga do strongly. Plane-wave PAW DFT, with no zero-point terms. Learned potentials proposed the structures, r²SCAN+rVV10 converged them, and any other method is a single point on those. RPBE has no dispersion term, so can put a state that dispersion binds, as it does a large adsorbed molecule, far too high. This sort missed our check against the temperatures at which chlorosilanes and TiCl₄ begin to etch fluoride powders, which tests only an order. Over 17 cases, the energy of an atom's whole removal from one flat face in r²SCAN+rVV10 put 28 of 38 like pairs (74%) in the measured order, where the mark was 75% and chance gives 50%. Those cases rest on seven slabs, and no other ligand or sort of surface was tested. With two or more ligands on the atom, one search alone can miss a far lower form. "], "members": [{"member": "GaF₃(01-12) at its fivefold site", "note": "[Ga's share of the crystal] + 3 H₂O → Ga(OH)₃ + 3 HF. It doesn't depend on the face.", "r²SCAN+rVV10": 3.61, "HSE06-D3(BJ)": 3.14, "rev-vdW-DF2": 2.83, "RPBE": 1.86, "ωB97M-V": 3.4}, {"member": "HfF₄(100)", "note": "[Hf's share of the crystal] + 4 H₂O → Hf(OH)₄ + 4 HF. It doesn't depend on the face.", "r²SCAN+rVV10": 4.99, "HSE06-D3(BJ)": 4.5, "rev-vdW-DF2": 4.17, "RPBE": 2.87, "ωB97M-V": 4.89}, {"member": "InF₃(01-12)", "note": "[In's share of the crystal] + 3 H₂O → In(OH)₃ + 3 HF. It doesn't depend on the face.", "r²SCAN+rVV10": 4.56, "HSE06-D3(BJ)": 4.13, "rev-vdW-DF2": 3.72, "RPBE": 2.84, "ωB97M-V": 4.36}, {"member": "LaF₃(0001)", "note": "[La's share of the crystal] + 3 H₂O → La(OH)₃ + 3 HF. It doesn't depend on the face.", "r²SCAN+rVV10": 6.77, "HSE06-D3(BJ)": 6.5, "rev-vdW-DF2": 6.05, "RPBE": 4.61, "ωB97M-V": 6.81}, {"member": "LiF(100)", "note": "[Li's share of the crystal] + H₂O → Li(OH) + HF. It doesn't depend on the face.", "r²SCAN+rVV10": 3.79, "HSE06-D3(BJ)": 3.88, "rev-vdW-DF2": 3.48, "RPBE": 3.1, "ωB97M-V": 3.69}, {"member": "MgF₂(110)", "note": "[Mg's share of the crystal] + 2 H₂O → Mg(OH)₂ + 2 HF. It doesn't depend on the face.", "r²SCAN+rVV10": 5.72, "HSE06-D3(BJ)": 5.56, "rev-vdW-DF2": 5.18, "RPBE": 4.45, "ωB97M-V": 5.5}, {"member": "ScF₃(100) at its fivefold site", "note": "[Sc's share of the crystal] + 3 H₂O → Sc(OH)₃ + 3 HF. It doesn't depend on the face. Its own record lists a doubt.", "r²SCAN+rVV10": 5.67, "HSE06-D3(BJ)": 5.51, "rev-vdW-DF2": 5.12, "RPBE": 4.46, "ωB97M-V": 5.57}, {"member": "SnF₄(001)", "note": "[Sn's share of the crystal] + 4 H₂O → Sn(OH)₄ + 4 HF. It doesn't depend on the face. Its own record lists a doubt.", "r²SCAN+rVV10": 3.27, "HSE06-D3(BJ)": 2.74, "rev-vdW-DF2": 2.5, "RPBE": 1.47, "ωB97M-V": 3.01}, {"member": "ZnF₂(110)", "note": "[Zn's share of the crystal] + 2 H₂O → Zn(OH)₂ + 2 HF. It doesn't depend on the face.", "r²SCAN+rVV10": 3.47, "HSE06-D3(BJ)": 3.18, "rev-vdW-DF2": 2.73, "RPBE": 1.9, "ωB97M-V": 3.36}, {"member": "α-AlF₃(01-12) at its fivefold site", "note": "[Al's share of the crystal] + 3 H₂O → Al(OH)₃ + 3 HF. It doesn't depend on the face.", "r²SCAN+rVV10": 4.88, "HSE06-D3(BJ)": 4.52, "rev-vdW-DF2": 4.24, "RPBE": 3.28, "ωB97M-V": 4.65}, {"member": "α-AlF₃(01-12) at its sixfold site", "note": "[Al's share of the crystal] + 3 H₂O → Al(OH)₃ + 3 HF. It doesn't depend on the face.", "r²SCAN+rVV10": 4.88, "HSE06-D3(BJ)": 4.52, "rev-vdW-DF2": 4.24, "RPBE": 3.28, "ωB97M-V": 4.65}, {"member": "α-AlF₃(01-12) with one added AlF₃ unit", "note": "[Al's share of the crystal] + 3 H₂O → Al(OH)₃ + 3 HF. It doesn't depend on the face. Its own record lists a doubt.", "r²SCAN+rVV10": 4.88, "HSE06-D3(BJ)": 4.52, "rev-vdW-DF2": 4.24, "RPBE": 3.28, "ωB97M-V": 4.65}, {"member": "β-ZrF₄(100)", "note": "[Zr's share of the crystal] + 4 H₂O → Zr(OH)₄ + 4 HF. It doesn't depend on the face.", "r²SCAN+rVV10": 4.98, "HSE06-D3(BJ)": 4.52, "rev-vdW-DF2": 4.19, "RPBE": 2.87, "ωB97M-V": 4.85}, {"member": "β-ZrF₄(100) with one added ZrF₄ unit", "note": "[Zr's share of the crystal] + 4 H₂O → Zr(OH)₄ + 4 HF. It doesn't depend on the face.", "r²SCAN+rVV10": 4.98, "HSE06-D3(BJ)": 4.52, "rev-vdW-DF2": 4.19, "RPBE": 2.87, "ωB97M-V": 4.85}], "agreement": {"margin": 0.03, "all methods but RPBE": {"on_each_member's_sign": {"agree": 14, "disagree": 0}, "on_each_pair's_order": {"agree": 74, "disagree": 11, "too_close_to_tell": 6}}, "all methods": {"on_each_member's_sign": {"agree": 14, "disagree": 0}, "on_each_pair's_order": {"agree": 67, "disagree": 15, "too_close_to_tell": 9}}, "HSE06-D3(BJ) against r²SCAN+rVV10": {"on_each_member's_sign": {"agree": 14, "disagree": 0}, "on_each_pair's_order": {"agree": 75, "disagree": 1, "too_close_to_tell": 15}, "mean_difference": -0.336, "mean_absolute_difference_as_percent_of_the_mean_size": 7.4, "mean_absolute_difference_in_changes_between_members_as_percent_of_their_mean_size": 16.9}, "rev-vdW-DF2 against r²SCAN+rVV10": {"on_each_member's_sign": {"agree": 14, "disagree": 0}, "on_each_pair's_order": {"agree": 76, "disagree": 9, "too_close_to_tell": 6}, "mean_difference": -0.684, "mean_absolute_difference_as_percent_of_the_mean_size": 14.4, "mean_absolute_difference_in_changes_between_members_as_percent_of_their_mean_size": 14.3}, "ωB97M-V against r²SCAN+rVV10": {"on_each_member's_sign": {"agree": 14, "disagree": 0}, "on_each_pair's_order": {"agree": 84, "disagree": 1, "too_close_to_tell": 6}, "mean_difference": -0.158, "mean_absolute_difference_as_percent_of_the_mean_size": 3.4, "mean_absolute_difference_in_changes_between_members_as_percent_of_their_mean_size": 8.3}, "RPBE against r²SCAN+rVV10": {"on_each_member's_sign": {"agree": 14, "disagree": 0}, "on_each_pair's_order": {"agree": 67, "disagree": 14, "too_close_to_tell": 10}, "mean_difference": -1.66, "mean_absolute_difference_as_percent_of_the_mean_size": 35.1, "mean_absolute_difference_in_changes_between_members_as_percent_of_their_mean_size": 42.2}}}]}